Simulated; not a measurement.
{"formula": "Hf3Ge2", "space_group": "P4/mbm", "property": "electron–phonon coupling and superconductivity", "method": {"name": "Harmonic phonons and their coupling to the electrons by linear response in r²SCAN, without spin–orbit coupling, and then the isotropic Eliashberg equations, with an assumed μ* of 0.13, the conventional value (arXiv:cond-mat/9604124), which we take at the phonons' root mean square energy", "program": "dft", "known_error": "In our tests on 39 superconductors it gave 0.3 to 5.5 times the measured transition temperature, and typically 1.3 times, on 20 its λ was typically 1.5 times the value inferred from experiment, and a few metals that hardly superconduct, or don't, got transitions of up to 12 K."}, "notes": ["The mesh of phonons stands for a supercell 12 Å wide. The electrons' smearing of 0.4 eV, with which the phonons were calculated, can hide a weak charge-density wave. For the sums over the Fermi surface, the phonons and their coupling were interpolated onto a much denser mesh.", "Our own script gets the gap at 0 K, which is Δ and not 2Δ, from the isotropic transition by Mitrović's fit, the coherence length from that gap, and the penetration depth from λ and the plasma energy, as means over directions for a crystal without defects."], "caution": "Some of these results are doubtful; see the notes after them.", "structure": {"cell": {"a": 7.115, "c": 3.703}, "sites": [["Hf", "2a", 0, 0, 0], ["Hf", "4h", 0.1698, 0.6698, 0.5], ["Ge", "4g", 0.3692, 0.8692, 0]], "relaxed_in": "r²SCAN", "starting_structure": "a calculated one from the Materials Project"}, "values": {"electron_phonon_coupling_lambda": 0.48, "lambda_by_the_element_that_moves": {"Hf": 0.34, "Ge": 0.14}, "three_lowest_branches_share_of_lambda_percent": 25, "most_strongly_coupled_share_of_the_zone_that_gives_half_of_lambda_percent": 43, "superconducting_temperature_K": 0.82, "superconducting_temperature_at_other_mu_star_K": {"0.10": 1.5, "0.16": 0.39}, "superconducting_temperature_anisotropic_K": 0.98, "superconducting_temperature_by_mcmillans_formula_K": 0.95, "superconducting_temperature_by_allen_and_dynes_formula_K": 0.97, "superconducting_gap_meV": 0.12, "london_penetration_depth_nm": 70, "coherence_length_nm": 410, "sommerfeld_coefficient_with_phonon_enhancement_mJ_per_K2_per_mol_of_formula_units": 11, "states_of_both_spins_at_fermi_level_per_eV_per_atom": 0.64, "plasma_energy_eV": 3.4, "root_mean_square_fermi_speed_1e6_m_per_s": 0.36, "coupling_weighted_logarithmic_mean_phonon_energy_meV": 14, "coupling_weighted_root_mean_square_phonon_energy_meV": 17, "lambda_times_mean_square_phonon_energy_meV2": 140, "phonon_energy_below_which_half_of_lambda_lies_meV": 14, "highest_phonon_energy_meV": 30}, "ground_state": {"method": "r²SCAN", "program": "dft", "energy_above_hull_meV_per_atom": 0, "magnetic_order": "none"}, "notes_on_the_results": {"notes": ["The anisotropic transition temperature is from equations that let the gap vary over the Fermi surface, and follow the density of states away from the Fermi level. At a quarter of that temperature, the middle 90% of the states at the Fermi level have gaps of 0.069 to 0.192 meV, a spread of 90% of their mean. With a transition under 1 K, that spread is unsure, and isn't among the values.", "With an eighth of the points on the mesh for the Fermi surface, λ comes out 2% higher, and the transition 0.1 K higher. The density of states on the mesh for the Fermi surface is 4% above the converged one, so λ is probably about as much too high. The figure that is given for the states at the Fermi level is the converged one, and not the mesh's. The phonons' own mesh wasn't refined. At q = (0.5, 0, 0) and q = (0.5, 0, 0.5) in the reciprocal axes of the cell that is given, where a distortion would double the primitive cell, the phonons are merely interpolated, so an instability there could be missed."]}, "run_times": {"this_property": ["r²SCAN single point, 2 runs (10 atoms): 14 s (48 k-points) and 17 s (450 k-points) on 4 vCPUs.", "r²SCAN relaxation (10 atoms, 192 k-points, 2 steps): 18 s on 4 vCPUs (AMD EPYC).", "r²SCAN DFPT electron–phonon coupling with its ground state, Boltzmann resistivity and Eliashberg equations (10 atoms, 216 k-points, 8-point q-mesh, 4,096-point fine k- and q-mesh): 92 min on 60 vCPUs (Intel Xeon).", "Together these used 92 vCPU-hours."]}}